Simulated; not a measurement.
{"formula": "Ca11Bi10", "space_group": "I4/mmm", "property": "relaxed structure and formation energy", "method": {"name": "r²SCAN+rVV10", "program": "our DFT code"}, "notes": ["A learned potential took the relaxation's first steps, and DFT finished it. No distortion of lower symmetry was looked for, except any that an order of spins or orbitals brings, so the crystal may be unstable against one.", "The values with spin–orbit coupling rest on a further run, with no atom moved. All the others leave it out. In our tests on six compounds, our DFT code and VASP differed by 0.01 eV per atom on average in the coupling's effect on the formation energy.", "The hull is built from a list of measured and predicted phases of these elements, in the same method. Most of those were relaxed by a learned potential and then loosely by DFT, which in a few left the potential's cell as it was.", "Without spin–orbit coupling, which lowers free atoms of Tl, Pb, Bi and Po, the cohesive energy is too high.", "The states at the Fermi level are averaged over about 0.1 eV.", "A label such as Ca1 counts that element's sites, in the structure's order.", "The formation energy is relative to fcc Ca and rhombohedral Bi.", "Our list of phases has no other structure of this formula, so none was compared."], "values": {"formation_energy_eV_per_atom": -0.98, "energy_above_hull_meV_per_atom": 0, "cohesive_energy_eV_per_atom": 3.35, "band_gap_eV": 0.0, "states_at_fermi_level_per_eV_per_atom": 0.26, "unenhanced_sommerfeld_coefficient_mJ_per_K2_per_mol_of_atoms": 0.61, "density_g_per_cm3": 6.37, "volume_Å3_per_atom": 31.42, "magnetic_order": "none", "formation_energy_with_spin_orbit_eV_per_atom": -0.963, "band_gap_with_spin_orbit_eV": 0.0, "states_at_fermi_level_with_spin_orbit_per_eV_per_atom": 0.18, "dimensions_of_bonding": 3, "is_polar": false, "nearest_neighbours_Å": {"Ca–Bi": 3.01, "Bi–Bi": 3.14}, "neighbours": {"Ca1": "9 Bi (4 at 3.54, 1 at 3.66 and 4 at 3.68 Å) and 4 Ca at 4.00 Å", "Ca2": "7 Bi (2 at 3.01, 3 at 3.60 and 2 at 3.83 Å, the nearest two 172° apart) and 6 Ca (2 at 3.96 and 4 at 4.05 Å)", "Ca3": "7 Bi at 3.22 to 3.66 Å and 6 Ca at 3.81 to 4.05 Å", "Ca4": "7 Bi (1 at 3.24, 4 at 3.25 and 2 at 3.54 Å) and 5 Ca at 3.64 to 3.92 Å", "Bi1": "8 Ca (4 at 3.22 and 4 at 3.24 Å) [triangular dodecahedron]", "Bi2": "9 Ca (4 at 3.26, 4 at 3.60 and 1 at 3.66 Å)", "Bi3": "4 Bi (2 at 3.18 and 2 at 3.32 Å) and 7 Ca (4 at 3.54, 1 at 3.60 and 2 at 3.68 Å)", "Bi4": "8 Ca (2 at 3.01, 4 at 3.25 and 2 at 3.56 Å)", "Bi5": "2 Bi at 3.14 and 3.32 Å and 8 Ca at 3.25 to 3.83 Å"}, "lowest_mixture_of_other_formulas": [{"formula": "CaBi", "space_group": "P6_3/mmc", "share_of_atoms": 0.571, "formation_energy_eV_per_atom": -0.936, "structure_is_by_analogy": true}, {"formula": "Ca5Bi4", "space_group": "Cmce", "share_of_atoms": 0.429, "formation_energy_eV_per_atom": -1.022, "structure_is_from": "our own calculations"}], "energy_above_that_mixture_meV_per_atom": -7}, "structure": {"cell": {"a": 12.224, "c": 17.661}, "sites": [["Ca", "4e", 0, 0, 0.3354], ["Ca", "8h", 0.1618, 0.1618, 0], ["Ca", "16n", 0, 0.251, 0.1902], ["Ca", "16n", 0, 0.3414, 0.3968], ["Bi", "4d", 0, 0.5, 0.25], ["Bi", "4e", 0, 0, 0.1282], ["Bi", "8h", 0.3699, 0.3699, 0], ["Bi", "8i", 0.3473, 0, 0], ["Bi", "16m", 0.2046, 0.2046, 0.3269]], "relaxed_in": "r²SCAN+rVV10", "before_relaxation": {"source": "a calculated one from the Materials Project", "space_group": "I4/mmm", "cell": {"a": 12.328, "c": 17.774}, "sites": [["Ca", "4e", 0, 0, 0.3356], ["Ca", "8h", 0.1619, 0.1619, 0], ["Ca", "16n", 0, 0.2509, 0.1902], ["Ca", "16n", 0, 0.3416, 0.3967], ["Bi", "4d", 0, 0.5, 0.25], ["Bi", "4e", 0, 0, 0.1288], ["Bi", "8h", 0.3698, 0.3698, 0], ["Bi", "8i", 0.3472, 0, 0], ["Bi", "16m", 0.2044, 0.2044, 0.3271]]}}, "notes_on_the_results": {"notes": ["The relaxed crystal is itself among the listed phases, one from the Materials Project, and the Materials Project or the COD lists a sample in its space group.", "No lower state came from starting with parallel or opposed spins."], "on_the_method": {"known_error": "On compounds with a large volume per atom in our tests, it missed measured formation enthalpies by 0.06 eV per atom and volumes by 1.7% on average. Its competing phases and elements may have used any of our builds. Put on one zero, their energies agreed within 0.13 meV per atom in nine of ten, but about one magnetic run in fifty ended in another state."}}, "run_times": {"relaxation_and_ground_state": ["The learned potential PET-MAD, first guess at the structure, which DFT may not use (42 atoms): 14 s on 4 vCPUs (AMD EPYC).", "Our DFT code, r²SCAN+rVV10 single point, 7 runs (42 atoms): from 33 s (32 k-points, light settings) to 6.4 min (3×3×3 k-mesh, spin-polarised, light settings) on 4 vCPUs, summing to 15 min.", "Our DFT code, r²SCAN+rVV10 single point, 2 runs: 24 s (42 atoms, 75 k-points) and 2.4 min (84 atoms, 16 k-points, spin-polarised, light settings) on 16 vCPUs.", "Our DFT code, r²SCAN+rVV10 relaxation (42 atoms, 3×3×3 k-mesh, 5 steps): 2.9 min on 4 vCPUs (Intel Xeon Platinum 8124M).", "Our DFT code, r²SCAN+rVV10 single point with band energies (42 atoms, 75 k-points, bands at 42 k-points): 5 s on one H100 GPU.", "Our DFT code, r²SCAN+rVV10 single point with density of states (42 atoms, 16 k-points, 128-point k-mesh for the density of states): 73 s on 4 vCPUs (AMD EPYC 9R45).", "Our DFT code, r²SCAN+rVV10+SOC single point with density of states (42 atoms, 16 k-points, 128-point k-mesh for the density of states): 1.9 min on 16 vCPUs (AMD EPYC).", "Together these used 2.5 vCPU-hours and 5 s of an H100."]}}